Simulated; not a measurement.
{"formula": "ScPd6Ga2", "space_group": "C2/m", "property": "optical response and colour of a metal", "method": {"name": "r²SCAN", "program": "dft", "known_error": "In our tests on 21 metals, its reflectance near 633 nm missed the measured one by 4 percentage points in the median, but by 19 to 28 in copper, TiN and AuAl₂, and in an earlier test by 38 in VN."}, "notes": ["The spectrum is that of independent particles, without local fields or spin–orbit coupling. The free electrons' damping isn't calculated, but taken as 0.1 eV. The transitions between bands are smeared by 0.1 eV, and their lifetimes, which would smooth peaks and dips, are left out.", "A reflectance is a flat surface's at normal incidence, and the colour is that of its mirror reflection in daylight. They and ε are means over polarisations. The film is free-standing and has that mean ε, and the sunlight is AM1.5G. The sphere is far smaller than the wavelength, and a value for a range is a mean over photon energy.", "The lowest plasmon is taken as the first energy at which ε₁ rises through zero with an ε₂ under 2, or under 5 if that zero is sharp."], "values": {"unscreened_plasma_energy_of_free_electrons_eV": 4.85, "least_unscreened_plasma_energy_over_polarisations_eV": 4.17, "polarisation_of_plasmon_and_onset": "in the direction in which the crystal conducts best", "lowest_plasmon_eV": null, "interband_onset_eV": null, "reflectance_percent": {"450 nm": 49, "550 nm": 49, "633 nm": 54, "650 nm": 55}, "permittivity_at_633_nm": {"ε1": -2.3, "ε2": 16}, "interband_ε2": {"0.5 eV": 69, "0.75 eV": 48, "1 eV": 26, "1.25 eV": 19, "1.5 eV": 19, "2 eV": 15, "3 eV": 14, "5 eV": 6.8}, "plasmonic_quality_−ε1/ε2_at_633_nm": 0.14, "colour_CIELAB": {"L*": 76, "a*": 4, "b*": 1, "C*": 4}, "sunlight_absorbed_by_an_opaque_piece_percent": 39, "daylight_through_a_10_nm_film_percent": 29, "width_of_hyperbolic_range_eV": 0.0, "absorption_of_a_small_sphere_in_water_um2_per_um3": {"400 to 700 nm": 18, "700 to 1350 nm": 6.0}, "mean_interband_ε2_from_800_to_2500_nm": 33}, "structure": {"cell": {"a": 9.144, "b": 4.546, "c": 7.92, "beta": 123.12}, "sites": [["Sc", "2a", 0, 0, 0], ["Pd", "4i", 0.0098, 0, 0.6789], ["Pd", "4i", 0.3257, 0, 0.3996], ["Pd", "4i", 0.3566, 0, 0.0618], ["Ga", "4i", 0.3129, 0, 0.7092]], "relaxed_in": "r²SCAN", "starting_structure": "a calculated one from the Alexandria database"}, "ground_state": {"method": "r²SCAN", "program": "dft", "energy_above_hull_meV_per_atom": 83, "magnetic_order": "none"}, "notes_on_the_results": {"notes": ["The free electrons' plasma energy is 4.85 eV (5.3 along b, 5.1 nearly perpendicular to the bc plane and 4.2 at 10° from c). The plasmon is given for light polarised in the direction in which the crystal conducts best. That polarisation's ε₁ first rises through zero at 2.31 eV, but with an ε₂ of 11 that is too damped to count as a plasmon. That polarisation has no plasmon up to 24 eV.", "For light polarised in the direction in which the crystal conducts best, the ε₂ of the transitions between bands is already over 1 at 0.3 eV, the lowest energy that is looked at, so no onset is given.", "At 633 nm, by axis, ε is −4.7 + 11i along b, −3.5 + 16i at 59° from a and 1.2 + 21i at 26° from c.", "The absorption of a small sphere of it in water has no strong, clear peak between 0.5 and 5 eV, but rises to 73 μm² per μm³ by 5 eV. The sphere's plasmon needs ε₁ near −3.5 and a small ε₂.", "From 1.20 eV to 2.91 eV, ε₁ is negative for one polarisation and positive for another, and that is the widest of several such stretches. But to count as hyperbolic it has to be larger in size than ε₂ in both, and no such range is 0.05 eV wide. Within that stretch it comes nearest at 1.40 eV, where ε is −17 + 18i along b and 4.6 + 25i at 9° from c."]}, "run_times": {"this_property": ["r²SCAN single point with independent-particle optics (9 atoms, 500 k-points, 250-point k-mesh for the optics, 153 bands, k·p interpolation between the k-points): 96 s on 16 vCPUs (Intel Xeon)."]}}